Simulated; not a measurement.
{"formula": "RbBi(SeO4)2", "space_group": "P-3", "property": "band gap", "method": {"name": "HSE06, without phonons or spin–orbit coupling, but for the values that name the coupling", "program": "dft", "known_error": "In our tests on 56 compounds of Tl, Pb or Bi, HSE06 without spin–orbit coupling missed the measured gap by 0.5 eV on average, and was usually too wide."}, "notes": ["HSE06's band edges were sought on its k-mesh, at points where the ground state's bands lie at or near their edges, and where its own levels pointed to a narrower gap. So a place that symmetry doesn't fix is usually taken from those bands, and is only rough.", "The change that spin–orbit coupling makes to the gap is from HSE06 made self-consistent with it.", "In our tests on 16 gaps under 4 eV, HSE06 with the coupling was 0.2 eV narrower than measured on average, and it can be 1 eV narrower in an ionic crystal.", "Coordinates of k are in the reciprocal axes of the conventional cell."], "values": {"band_gap_eV": 4.83, "gap_type": "indirect", "valence_top_at": "near k = (0.36, −0.31, 0.17)", "conduction_bottom_at": "A", "least_direct_gap_eV": 4.89, "least_direct_gap_at": "A", "band_gap_with_spin_orbit_eV": 4.29, "least_direct_gap_with_spin_orbit_eV": 4.36}, "structure": {"cell": {"a": 5.294, "c": 8.829}, "sites": [["Rb", "1a", 0, 0, 0], ["Bi", "1b", 0, 0, 0.5], ["Se", "2d", "1/3", "2/3", 0.2668], ["O", "2d", "1/3", "2/3", 0.0838], ["O", "6g", 0.0486, 0.3642, 0.3322]], "relaxed_in": "r²SCAN", "starting_structure": "a calculated one, made by putting other elements into a structure from the Materials Project or the Crystallography Open Database and relaxing it with the learned potential PET-OMat"}, "ground_state": {"method": "r²SCAN", "program": "dft", "energy_above_hull_meV_per_atom": 25, "band_gap_eV": 3.84, "band_gap_with_spin_orbit_eV": 3.4, "magnetic_order": "none"}, "notes_on_the_results": {"notes": ["The remaining notes are on the crystal's structure and ground state.", "The crystal lies 25 meV per atom above another structure of this formula, one built by analogy with a form of RbLaSe₂O₈, in space group P2_1/c."]}, "run_times": {"this_property": ["HSE06 single point with band energies, 2 runs (12 atoms): 11 s (32 k-points, bands at 1 k-point) and 12 s (24 k-points, bands at 3 k-points) on 16 vCPUs (AMD EPYC).", "HSE06+SOC single point with band energies (12 atoms, 32 k-points, bands at 1 k-point): 87 s on 16 vCPUs (Intel Xeon).", "Together these used 29 vCPU-minutes."]}}